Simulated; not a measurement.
{"formula": "Nb2Ir2SnGe", "space_group": "Pm", "property": "Bader charges", "method": {"name": "r²SCAN, with Bader's analysis of the density", "program": "our DFT code", "known_error": "In our tests on over 100 crystals, our DFT code's and VASP's mean charges of an element differed by 0.01 e in the median, and by about 0.3 e at most, in perchlorates, where our DFT code's match a calculation with all the electrons."}, "notes": ["Sites are numbered by element in the order of the structure's list, and are given only where an element's atoms differ by 0.05 e or more.", "A Bader charge is not an oxidation state: in a salt it's usually smaller, and in an alloy it also counts how the atoms share the space.", "Our own script averages the atoms' charges, and gives any maximum of the density on a bond between two like atoms of a non-metal or metalloid to those atoms.", "The values leave out spin–orbit coupling.", "The remaining notes are on the crystal's structure and ground state.", "In an intermetallic compound, boride, carbide or silicide of a transition metal, the gap in r²SCAN can be too wide as well as too narrow."], "structure": {"cell": {"a": 10.559, "b": 4.308, "c": 10.571, "beta": 109.48}, "sites": [["Nb", "1a", 0, 0, 0], ["Nb", "1a", 0.2442, 0, 0.752], ["Nb", "1a", 0.4945, 0, 0.4897], ["Nb", "1a", 0.7496, 0, 0.2473], ["Nb", "1b", 0.1217, 0.5, 0.3664], ["Nb", "1b", 0.37, 0.5, 0.1227], ["Nb", "1b", 0.6263, 0.5, 0.8763], ["Nb", "1b", 0.8697, 0.5, 0.6218], ["Ir", "1a", 0.2433, 0, 0.9992], ["Ir", "1a", 0.4975, 0, 0.7479], ["Ir", "1a", 0.7404, 0, 0.4909], ["Ir", "1a", 0.9997, 0, 0.2433], ["Ir", "1b", 0.1199, 0.5, 0.6294], ["Ir", "1b", 0.3699, 0.5, 0.3643], ["Ir", "1b", 0.6293, 0.5, 0.1282], ["Ir", "1b", 0.878, 0.5, 0.8781], ["Sn", "1a", 0.4976, 0, 0.9995], ["Sn", "1a", 0.7478, 0, 0.7469], ["Sn", "1a", 0.9971, 0, 0.4964], ["Sn", "1b", 0.3703, 0.5, 0.6204], ["Ge", "1a", 0.247, 0, 0.2459], ["Ge", "1b", 0.1215, 0.5, 0.8748], ["Ge", "1b", 0.6215, 0.5, 0.37], ["Ge", "1b", 0.8742, 0.5, 0.1228]], "relaxed_in": "r²SCAN", "starting_structure": "a calculated one from the Open Quantum Materials Database"}, "values": {"mean_charges_e": {"Nb": 1.45, "Ir": -1.65, "Sn": 0.35, "Ge": 0.05}, "charges_of_unlike_sites_e": {"Nb1": 1.49, "Nb2": 1.44, "Nb3": 1.45, "Nb4": 1.46, "Nb5": 1.44, "Nb6": 1.46, "Nb7": 1.42, "Nb8": 1.42, "Ir1": -1.58, "Ir2": -1.79, "Ir3": -1.64, "Ir4": -1.58, "Ir5": -1.71, "Ir6": -1.58, "Ir7": -1.65, "Ir8": -1.65}, "mean_basin_volumes_Å3": {"Nb": 14.6, "Ir": 23.6, "Sn": 19.7, "Ge": 17.3}}, "ground_state": {"method": "r²SCAN", "program": "our DFT code", "energy_above_hull_meV_per_atom": 16, "magnetic_order": "none"}, "run_times": {"this_property": ["Our DFT code, r²SCAN single point with Bader charges (24 atoms, 84 k-points): 43 s on 16 vCPUs (AMD EPYC)."]}}